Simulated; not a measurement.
{"formula": "C4H14Li2O12P4", "space_group": "C2/c", "property": "relaxed structure and formation energy", "method": {"name": "r²SCAN+rVV10", "program": "dft", "known_error": "On molecular and organic crystals with hydrogen in our tests, none with a Hubbard U, it put 14 formation energies 0.1 eV per atom below their measured enthalpies, and made volumes 5% too small, on average. Its competing phases and elements may have used one too. Put on one zero, their energies agreed within 0.13 meV per atom in nine of ten, but about one magnetic run in fifty ended in another state."}, "notes": ["The hull is built from a list of measured and predicted phases of these elements, in the same method. Most of those were relaxed by a learned potential and then loosely by DFT, which in a few left the potential's cell as it was.", "The formation energy leaves out zero-point energy, which matters with so much hydrogen.", "An organic compound can lie far above the hull and still keep, since its bonds change only over high barriers.", "The groups are judged by their atoms' distances, and leave out bonds to metals.", "A label such as H1 counts that element's sites, in the structure's order.", "The formation energy is relative to bcc Li, H₂ molecules, graphite, black P (measured enthalpies usually start from red P or else from white P, which lies higher) and O₂ molecules.", "Another structure of this formula may hold other molecules, as an isomer does, and then isn't a form of the same compound.", "The gap in r²SCAN+rVV10 is typically 20 to 30% too narrow, by our tests."], "caution": "Some of these results are doubtful; see the notes after them.", "structure": {"cell": {"a": 16.465, "b": 8.95, "c": 4.763, "beta": 107.18}, "sites": [["Li", "4e", 0, 0.0046, 0.25], ["H", "4e", 0, 0.6451, 0.25], ["H", "8f", 0.1134, 0.3475, 0.4699], ["H", "8f", 0.2017, 0.132, 0.7775], ["H", "8f", 0.246, 0.1013, 0.1584], ["C", "8f", 0.2186, 0.1862, 0.9927], ["P", "8f", 0.1207, 0.2448, 0.0499], ["O", "8f", 0.0664, 0.113, 0.0712], ["O", "8f", 0.076, 0.3512, 0.7956], ["O", "8f", 0.1517, 0.3341, 0.3478]], "relaxed_in": "r²SCAN+rVV10", "before_relaxation": {"source": "a measured one from the Crystallography Open Database", "space_group": "C2/c", "cell": {"a": 16.172, "b": 8.488, "c": 5.389, "beta": 107.84}, "sites": [["Li", "4e", 0, 0.0131, 0.25], ["H", "4e", 0, 0.6106, 0.25], ["H", "8f", 0.1788, 0.2669, 0.4443], ["H", "8f", 0.1988, 0.1403, 0.8221], ["H", "8f", 0.2419, 0.1054, 0.1188], ["C", "8f", 0.2158, 0.1875, 0.9942], ["P", "8f", 0.12, 0.2564, 0.0603], ["O", "8f", 0.0606, 0.1201, 0.0478], ["O", "8f", 0.0787, 0.3892, 0.8679], ["O", "8f", 0.1522, 0.3327, 0.3384]]}}, "values": {"formation_energy_eV_per_atom": -1.292, "energy_above_hull_meV_per_atom": 44, "cohesive_energy_eV_per_atom": 4.49, "band_gap_eV": 6.26, "gap_is_direct": false, "least_direct_gap_eV": 6.34, "density_g_per_cm3": 1.94, "volume_Å3_per_atom": 9.31, "magnetic_order": "none", "covalent_groups_of_non_metals_per_formula_unit": {"C2H8O6P2": 1, "C2H6O6P2": 1}, "dimensions_of_bonding": 3, "is_polar": false, "nearest_neighbours_Å": {"H–O": 0.98, "H–C": 1.09, "P–O": 1.5, "Li–O": 1.85}, "neighbours": {"Li": "4 O (2 at 1.85 and 2 at 1.91 Å) [LiO₄ tetrahedron, angles 101 to 117°]", "H1": "2 O at 1.21 Å (177° apart)", "H2": "1 O at 0.98 Å, facing 1 O at 1.83 Å (O–H···O 160°)", "H3 and H4": "1 C at 1.09 Å", "C": "2 H at 1.09 Å (108° apart), 1 C at 1.53 Å and 1 P at 1.79 Å (C–C–P 114°)", "P": "3 O (1 at 1.50, 1 at 1.55 and 1 at 1.58 Å) and 1 C at 1.79 Å", "O1": "1 P at 1.50 Å and 2 Li at 1.85 and 1.91 Å", "O2": "1 H at 1.21 Å and 1 P at 1.55 Å", "O3": "1 H at 0.98 Å and 1 P at 1.58 Å"}, "shortest_distances_of_other_pairs_Å": {"Li–Li": 2.38}, "lowest_mixture_of_other_formulas": [{"formula": "CH5PO3", "space_group": "P2_1/c", "share_of_atoms": 0.556, "formation_energy_eV_per_atom": -1.091, "structure_is_from": "the Materials Project"}, {"formula": "LiPO3", "space_group": "C2/c", "share_of_atoms": 0.278, "formation_energy_eV_per_atom": -2.496, "structure_is_from": "our own calculations"}, {"formula": "CH4", "space_group": "I-43m", "share_of_atoms": 0.139, "formation_energy_eV_per_atom": -0.258, "structure_is_from": "the Materials Project"}, {"formula": "C", "share_of_atoms": 0.028}], "energy_above_that_mixture_meV_per_atom": 44}, "measured": ["The calculation began from the structure of COD 2015523 (Cheng and Lin, Acta Crystallographica C, 2006, doi:10.1107/S0108270106024528).", "Measured: volume 9.78 Å³/atom (293 K, diffraction)."], "notes_on_the_results": {"notes": ["DFT reaches this structure both by itself and after a learned potential has taken the relaxation's first steps. No distortion of lower symmetry was looked for, except any that an order of spins or orbitals brings, so the crystal may be unstable against one.", "The crystal's relaxation moved far from the starting structure.", "Its cell's c ends 12% shorter than in the measured structure from which it began, which is beyond the usual error.", "Through its 4 O, Li shares edges with 2 Li, and corners with 4 P. Through its 1 C and 3 O, P shares corners with 2 Li.", "Another structure of this formula, in space group C2/c too but with its atoms arranged differently, lies 16 meV per atom below the crystal. That structure has a formation energy of −1.308 eV per atom and 9.4 Å³ per atom, and is listed with 36 atoms in its primitive cell. On its own mesh of k-points, that structure's gap is 6.4 eV in r²SCAN+rVV10.", "No moments survive from a start with parallel spins.", "The band gap is indirect, from the zone-boundary point k = (1, 0, 0) to Γ. The least direct gap lies at Γ. Here k is in the reciprocal axes of the conventional cell."]}, "run_times": {"relaxation_and_ground_state": ["The learned potential PET-MAD, first guess at the structure, which DFT may not use (36 atoms): 21 s on 4 vCPUs (Intel Xeon).", "r²SCAN+rVV10 single point, 3 runs (36 atoms): from 8 s (24 k-points, spin-polarised) to 12 s (36 k-points, spin-polarised) on 16 vCPUs (AMD EPYC), summing to 31 s.", "r²SCAN+rVV10 relaxation, 4 runs (36 atoms): from 7 s (24 k-points, 2 steps) to 17 s (24 k-points, 16 steps) on 16 vCPUs (AMD EPYC), summing to 46 s.", "r²SCAN+rVV10 single point with band energies, 2 runs (36 atoms, 40 k-points): 9 s (bands at 10 k-points) and 13 s (bands at 77 k-points) on 16 vCPUs (AMD EPYC).", "Together these used 28 vCPU-minutes."]}}